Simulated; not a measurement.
{"formula": "Fe7Al4Ge6", "space_group": "Im-3m", "property": "relaxed structure and formation energy", "method": {"name": "r²SCAN", "program": "dft", "known_error": "On magnetic metals in our tests, it missed measured formation enthalpies by 0.08 eV per atom and volumes by 2% on average. Its competing phases and elements may have used any of our builds. Put on one zero, their energies agreed within 0.13 meV per atom in nine of ten, but about one magnetic run in fifty ended in another state."}, "notes": ["A learned potential took the relaxation's first steps, and DFT finished it. No distortion of lower symmetry was looked for, except any that an order of spins or orbitals brings, so the crystal may be unstable against one.", "The hull is built from a list of measured and predicted phases of these elements, in the same method. Most of those were relaxed by a learned potential and then loosely by DFT, which in a few left the potential's cell as it was.", "In our tests the cohesive energies of 22 transition metals missed by 0.4 eV per atom on average, and a compound carries its elements' errors in proportion.", "The states at the Fermi level are averaged over about 0.1 eV.", "A label such as Fe1 counts that element's sites, in the structure's order.", "The formation energy is relative to ferromagnetic bcc Fe, fcc Al and diamond Ge.", "Our list of phases has no other structure of this formula, so none was compared.", "r²SCAN puts the magnetic metals Cr, Fe and Co too low in energy beside many of their compounds, so one that has been made can seem unstable, most of all where that element is among its competing phases. In our tests, the formation energies of CoSb, Co₂P, Zr₂Co, HfCo₂, FeGe, FeSi and Cr₃Si lay about 0.1 to 0.2 eV per atom above measured ones, but those of Pt's alloys with Cr or Fe (CrPt₃, FePt, FePt₃ and Fe₃Pt) lay about as far below.", "r²SCAN can give a metal moments that are too large, or that the real one lacks, and can choose the wrong order."], "values": {"formation_energy_eV_per_atom": 0.001, "energy_above_hull_meV_per_atom": 149, "cohesive_energy_eV_per_atom": 4.13, "band_gap_eV": 0.0, "states_at_fermi_level_per_eV_per_atom": 0.33, "unenhanced_sommerfeld_coefficient_mJ_per_K2_per_mol_of_atoms": 0.78, "density_g_per_cm3": 6.8, "volume_Å3_per_atom": 13.42, "magnetic_order": "ferrimagnetic", "kind_of_order_is_decided_in_this_method": true, "net_moment_μB_per_formula_unit": 9.61, "dimensions_of_bonding": 3, "is_polar": false, "nearest_neighbours_Å": {"Fe–Ge": 2.33, "Fe–Al": 2.72}, "neighbours": {"Fe1": "6 Ge at 2.33 Å [octahedron]", "Fe2": "4 Ge at 2.45 Å, 4 Fe at 2.72 Å and 4 Al at 2.72 Å [cuboctahedron]", "Al": "6 Fe at 2.72 Å and 6 Ge at 2.75 Å [distorted cuboctahedron]", "Ge": "5 Fe (1 at 2.33 and 4 at 2.45 Å) and 4 Al at 2.75 Å"}, "shortest_distances_of_other_pairs_Å": {"Ge–Ge": 3.03, "Al–Al": 3.85}, "lowest_mixture_of_other_formulas": [{"formula": "Fe2Al", "space_group": "P-3m1", "share_of_atoms": 0.565, "formation_energy_eV_per_atom": -0.227, "structure_is_from": "Alexandria"}, {"formula": "Ge", "share_of_atoms": 0.353}, {"formula": "Fe3Al4", "space_group": "C2/m", "share_of_atoms": 0.082, "formation_energy_eV_per_atom": -0.251, "structure_is_by_analogy": true}], "energy_above_that_mixture_meV_per_atom": 149}, "structure": {"cell": {"a": 7.698}, "sites": [["Fe", "2a", 0, 0, 0], ["Fe", "12d", 0.25, 0, 0.5], ["Al", "8c", 0.25, 0.25, 0.25], ["Ge", "12e", 0.3031, 0, 0]], "relaxed_in": "r²SCAN", "before_relaxation": {"source": "a calculated one from the Alexandria database", "space_group": "Im-3m", "cell": {"a": 7.722}, "sites": [["Fe", "2a", 0, 0, 0], ["Fe", "12d", 0.25, 0, 0.5], ["Al", "8c", 0.25, 0.25, 0.25], ["Ge", "12e", 0.3025, 0, 0]]}}, "run_times": {"relaxation_and_ground_state": ["The learned potential PET-OMat, first guess at the structure, which DFT may not use (17 atoms): 10 s on 4 vCPUs (Intel Xeon).", "r²SCAN single point, 3 runs (17 atoms, spin-polarised): from 25 s (4×4×4 k-mesh) to 3.0 min (6×6×6 k-mesh, light settings) on 4 vCPUs, summing to 4.2 min.", "r²SCAN single point, 5 runs (spin-polarised, light settings): from 20 s (34 atoms, 108 k-points) to 4.7 min (17 atoms, 6×6×6 k-mesh) on 16 vCPUs, summing to 12 min.", "r²SCAN relaxation (17 atoms, 6×6×6 k-mesh, spin-polarised, 4 steps): 21 s on 4 vCPUs (Intel Xeon 6975P-C).", "r²SCAN relaxation (34 atoms, 5×5×5 k-mesh, spin-polarised, 6 steps): 57 s on 16 vCPUs (AMD EPYC).", "r²SCAN single point, 4 runs (17 atoms, 6×6×6 k-mesh, light settings): from 7 s to 13 s (spin-polarised) on 4 vCPUs, summing to 39 s.", "r²SCAN single point, 10 runs (spin-polarised): from 12 s to 28 s (both of those: 17 atoms, 6×6×6 k-mesh, light settings) on 16 vCPUs (AMD EPYC), summing to 3.3 min.", "r²SCAN single point (34 atoms, 200 k-points, spin-polarised): 4 s on one H100 GPU.", "r²SCAN single point with band energies (17 atoms, 8×8×8 k-mesh, bands at 50 k-points, spin-polarised): 40 s on 4 vCPUs (AMD EPYC).", "Together these used 4.8 vCPU-hours and 4 s of an H100."]}}